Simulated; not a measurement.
{"formula": "YMgPt4Si2", "space_group": "Amm2", "property": "electric field gradients and quadrupole couplings", "method": {"name": "r²SCAN", "program": "dft", "known_error": "These runs use's own PAW data, which differ from the ground state's."}, "notes": ["The gradients are for atoms at rest. Vzz is the tensor's principal value of largest size. A coupling is the size of eQVzz/h, for the isotope's tabulated quadrupole moment Q (Stone, IAEA, INDC(NDS)-0833, 2021). A site's number counts its element's sites in the structure's order.", "Spin–orbit coupling is left out, which can move the gradients at and beside Pt. In our tests it moved some heavy elements' by next to nothing, and Bi's in Bi₂Se₃ by over half."], "caution": "Some of these results are doubtful; see the notes after them.", "structure": {"cell": {"a": 7.032, "b": 3.695, "c": 10.18}, "sites": [["Y", "2a", 0, 0, 0], ["Mg", "2b", 0.5, 0, 0.0881], ["Pt", "4c", 0.2042, 0, 0.6924], ["Pt", "4c", 0.3025, 0, 0.4087], ["Si", "2a", 0, 0, 0.2814], ["Si", "2b", 0.5, 0, 0.8143]], "relaxed_in": "r²SCAN", "starting_structure": "a calculated one from the Open Quantum Materials Database"}, "values": {"sites": {"Y": {"Vzz_1e21_V_per_m2": -4.04, "asymmetry": 0.56}, "Mg": {"Vzz_1e21_V_per_m2": 0.71, "asymmetry": 0.39, "isotope": "25Mg", "quadrupole_coupling_size_MHz": 3.42, "highest_NQR_line_MHz": 0.997}, "Pt1": {"Vzz_1e21_V_per_m2": 16.1, "asymmetry": 0.3, "Vzz_axis": "along b"}, "Pt2": {"Vzz_1e21_V_per_m2": -25.5, "asymmetry": 0.66, "Vzz_axis": "towards a neighbouring Pt"}, "Si1": {"Vzz_1e21_V_per_m2": 1.83, "asymmetry": 0.0}, "Si2": {"Vzz_1e21_V_per_m2": -2.68, "asymmetry": 0.19}}}, "ground_state": {"method": "r²SCAN", "program": "dft", "energy_above_hull_meV_per_atom": 74, "magnetic_order": "none"}, "notes_on_the_results": {"notes": ["By Löwdin's projections in the DFT code, Pt1's d orbitals hold 9.05 electrons, and dxy + dx²−y² − (dxz + dyz)/2 − dz² is −0.03, with z along the axis of Vzz; Pt2's d orbitals hold 9.06 electrons, and dxy + dx²−y² − (dxz + dyz)/2 − dz² is +0.13, with z along the axis of Vzz. These counts move charge from anions to cations, so they compare only between sites with like neighbours, and to about 0.03 electron. A positive imbalance makes Vzz more positive, but uneven p orbitals, which aren't counted, often outweigh it.", "The gradient at Pt1 and Pt2 is what is left of large parts that cancel.", "At Y, Mg, Si1 and Si2, a coarser mesh of k-points may change the gradient by up to a quarter, or by 0.04 × 10²¹ V/m² where it is small.", "We haven't compared a gradient at Pt1 and Pt2 with measurement, so the known error doesn't cover it."]}, "run_times": {"this_property": ["r²SCAN single point with electric field gradients (8 atoms, 3,072 k-points): 2.0 min on 4 vCPUs (Intel Xeon).", "r²SCAN single point with electric field gradients on a coarser k-mesh as a check (8 atoms, 1,470 k-points): 1.9 min on 4 vCPUs (Intel Xeon).", "r²SCAN single point (8 atoms, 750 k-points): 57 s on 4 vCPUs (AMD EPYC).", "Together these used 19 vCPU-minutes."]}}